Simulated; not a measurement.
{"formula": "FeNi3Rh", "space_group": "P1", "property": "orbital make-up of the electronic states", "method": {"name": "r²SCAN, with Löwdin's projections of the states", "program": "our DFT code", "known_error": "In our tests on 61 crystals, our DFT code and VASP agreed within 0.05 eV on a centre and 1 point on a share nine times in ten, but another choice of orbitals often changes a share by 10 to 60% of itself, and typically moves a centre by 0.1 eV, or by 0.3 for an early metal's d and 0.7 for a metal's p."}, "notes": ["Our DFT code projects the states on free atoms' orbitals, made orthogonal by Löwdin's method, and our own script averages over energy, so counts and shares are approximate.", "A shell's centre is the mean energy of the middle 80% of its filled states, over all its element's atoms, and its marks are the means around their 10% and 90% points. Its count includes its share of the bonds, so a formally empty shell has one too.", "Energies are from the Fermi level, and states are counted down to −12 eV. A shell may have gaps between its marks, so its centre is a mean and needn't be a level. Weight in a distant band can pull a mark far out, and the centre too.", "Densities of states are of both spins, and are converged to about 5%, except beside narrow peaks and in dips. Those at the Fermi level are averaged over about 0.1 eV, so beside a steep edge they take in its tail.", "The rest of the states lies in shells that aren't named, such as most elements' outer s, or in no orbital, as between the atoms. Most metals' empty p shells aren't projected on, so their neighbours' counts and shares take in part of that weight.", "The remaining notes are on the crystal's structure and ground state.", "r²SCAN puts the magnetic metals Cr, Fe and Co too low in energy beside many of their compounds, so one that has been made can seem unstable, most of all where that element is among its competing phases.", "r²SCAN can give a metal moments that are too large, or that the real one lacks, and can choose the wrong order."], "caution": "The crystal's structure or ground state is in some doubt; see the notes after the results.", "values": {"filled_shells": {"Fe 3d": {"electrons_per_atom": 6.6, "centre_eV": -3.45, "lower_mark_eV": -5.3, "upper_mark_eV": -1.1}, "Ni 3d": {"electrons_per_atom": 8.8, "centre_eV": -2.26, "lower_mark_eV": -4.3, "upper_mark_eV": -0.8}, "Rh 4d": {"electrons_per_atom": 8.4, "centre_eV": -3.07, "lower_mark_eV": -5.3, "upper_mark_eV": -0.7}}, "states_at_the_fermi_level_per_eV_per_atom": 0.82, "mean_states_per_eV_per_atom_in_ranges_from_the_fermi_level": {"−1.5 to 0 eV": 1.54, "−0.3 to 0 eV": 0.86, "0 to 0.3 eV": 0.74, "0 to 1.5 eV": 0.83}, "shares_at_the_fermi_level_percent": {"Ni 3d": 61, "Rh 4d": 16, "Fe 3d": 12, "the rest": 11}, "states_at_the_fermi_level_per_eV_per_atom_of_its_element": {"Fe 3d": 0.49, "Ni 3d": 0.83, "Rh 4d": 0.67}}, "structure": {"cell": {"a": 4.392, "b": 5.089, "c": 5.695, "alpha": 103.09, "beta": 96.94, "gamma": 106.98}, "sites": [["Fe", "1a", 0, 0, 0], ["Fe", "1a", 0.1921, 0.3973, 0.4123], ["Ni", "1a", 0.1979, 0.9086, 0.405], ["Ni", "1a", 0.3915, 0.2911, 0.8049], ["Ni", "1a", 0.3942, 0.8054, 0.8073], ["Ni", "1a", 0.5943, 0.1963, 0.1994], ["Ni", "1a", 0.7908, 0.0984, 0.6073], ["Ni", "1a", 0.9967, 0.489, 0.0063], ["Rh", "1a", 0.5935, 0.6995, 0.1989], ["Rh", "1a", 0.7968, 0.5966, 0.6085]], "relaxed_in": "r²SCAN", "starting_structure": "a calculated one from the Alexandria database"}, "ground_state": {"method": "r²SCAN", "program": "our DFT code", "energy_above_hull_meV_per_atom": 50, "magnetic_order": "ferromagnetic"}, "notes_on_the_results": {"notes": ["Within 1.5 eV of the Fermi level the density of states, per eV and atom and averaged over about 0.1 eV, is highest (2.39) at the lower end of that range. Within 1.5 eV of the Fermi level it is lowest (0.71) at +0.25 eV.", "The remaining notes are on the crystal's structure and ground state.", "The ground state leaves out spin–orbit coupling, which is strong on Rh, and can change or remove the moments, and with them the order and any gap."]}, "run_times": {"this_property": ["Our DFT code, r²SCAN single point with density of states (10 atoms, 504 k-points, 2,688-point k-mesh for the density of states, spin-polarised): 6.4 min on 16 vCPUs (AMD EPYC)."]}}